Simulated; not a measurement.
{"formula": "Sr3FeSbO7", "space_group": "I4mm", "property": "Mössbauer parameters", "of": {"nucleus": "121Sb"}, "method": {"name": "r²SCAN", "program": "dft", "known_error": "In our tests its isomer shifts missed 16 measured ones by 0.5 mm/s on average, and its quadrupole couplings missed 83 measured ones of various elements, three of them Sb's, by 10% in the median."}, "notes": ["Those differ slightly, which adds to the error of any difference between the runs, and can by itself fail a check.", "The parameters are for atoms at rest. Velocities are for the γ ray of 37.13 keV. They are calculated without the U, on the structure and in the magnetic order that r²SCAN+U gave. The coupling is eQVzz, for the ground level's tabulated quadrupole moment Q of −543 mb (Stone, IAEA, INDC(NDS)-0833, 2021).", "The hyperfine field rests on the calculated magnetic order, leaves out its orbital and dipolar parts, and isn't given as a value. At Sb in Pd₂MnSb it was 15% too large (Phys. Rev. C 13, OSTI 7362589).", "The isomer shift is against InSb, from the density at the nucleus by a straight line that is fitted to the measured shifts of 16 sites. In our tests that line put InSb itself at +0.47 mm/s, and not at zero. How well it ranks similar crystals hasn't been tested.", "Spin–orbit coupling is left out, which can move the gradients at and beside Sb. In our tests it moved some heavy elements' by next to nothing, and Bi's in Bi₂Se₃ by over half.", "The gradients are those of the magnetic state, whose order, uneven filling of the orbitals or slight distortion can give a site a gradient or an asymmetry that the structure's symmetry forbids.", "The remaining notes are on the crystal's structure and ground state.", "In our tests on oxides, the gap in r²SCAN with a U missed measured ones by 0.5 eV on average, and was about as often too wide as too narrow.", "r²SCAN+U can choose the wrong magnetic order, or give one to a crystal that really has none."], "values": {"sites": {"Sb": {"isomer_shift_mm_per_s": 8.25, "quadrupole_coupling_mm_per_s": 8.21, "Vzz_1e21_V_per_m2": -18.7, "asymmetry": 0, "Vzz_axis": "along c (towards a neighbouring O)", "contact_hyperfine_field_T": null}}}, "structure": {"cell": {"a": 3.942, "c": 21.156}, "sites": [["Sr", "2a", 0, 0, 0], ["Sr", "2a", 0, 0, 0.1647], ["Sr", "2a", 0, 0, 0.3718], ["Fe", "2a", 0, 0, 0.5752], ["Sb", "2a", 0, 0, 0.7806], ["O", "2a", 0, 0, 0.4826], ["O", "2a", 0, 0, 0.6905], ["O", "2a", 0, 0, 0.8748], ["O", "4b", 0, 0.5, 0.085], ["O", "4b", 0, 0.5, 0.2858]], "relaxed_in": "r²SCAN+U (U = 2.5 eV on Fe)", "starting_structure": "a calculated one, made by putting other elements into a structure from the Materials Project or the Crystallography Open Database and relaxing it with the learned potential PET-OMat"}, "ground_state": {"method": "r²SCAN+U", "program": "dft", "energy_above_hull_meV_per_atom": 36, "magnetic_order": "antiferromagnetic"}, "notes_on_the_results": {"notes": ["At Sb the calculation gives a contact hyperfine field of size 12.2 T.", "By Löwdin's projections, Sb's valence shell holds 0.91 s and 1.77 p electrons, of which the p orbital along the axis of Vzz holds 0.61 electrons, and the two across it 0.58 each on average. These counts move charge from anions to cations, so they compare only between sites with like neighbours, and to about 0.03 electron. In our tests an imbalance of under 0.2 electron followed the gradient poorly. In a few test crystals an s electron was worth about −19 mm/s of shift, and a p electron +1."]}, "run_times": {"this_property": ["r²SCAN single point (24 atoms, 32 k-points, spin-polarised): 27 s on 4 vCPUs (AMD EPYC).", "r²SCAN single point (24 atoms, 128 k-points, spin-polarised): 27 s on 16 vCPUs (AMD EPYC).", "r²SCAN single point with electric field gradients (24 atoms, 128 k-points, spin-polarised): 58 s on 16 vCPUs (AMD EPYC).", "r²SCAN single point (24 atoms, 128 k-points, spin-polarised): 79 s on 16 vCPUs (AMD EPYC).", "Together these used 46 vCPU-minutes."]}}